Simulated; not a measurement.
{"formula": "Sc8Te", "space_group": "P-62m", "property": "phonon-limited electrical resistivity", "method": {"name": "Harmonic phonons and their coupling to the electrons by linear response in r²SCAN, without spin–orbit coupling, and then the Boltzmann equation, whose result our own script scales to the converged plasma energy", "program": "dft", "known_error": "In our tests it gave 0.35 to 1.6 times the measured resistivities of 37 compounds, and typically 0.85 times."}, "notes": ["The mesh of phonons stands for a supercell 14 Å wide. The electrons' smearing of 0.4 eV, with which the phonons were calculated, can hide a weak charge-density wave. For the sums over the Fermi surface, the phonons and their coupling were interpolated onto a much denser mesh.", "The resistivity that is given without an axis is the inverse of the conductivity's mean over directions, the mean free path is a mean too, and the plasma energy a root mean square.", "Spin fluctuations are left out, and if they are strong here they would add to the resistivity.", "In our tests on 20 superconductors, λ in r²SCAN was typically 1.5 times the value inferred from experiment."], "caution": "Some of these results are doubtful; see the notes after them.", "structure": {"cell": {"a": 8.477, "c": 3.535}, "sites": [["Sc", "2c", "1/3", "2/3", 0], ["Sc", "3f", 0.2801, 0, 0], ["Sc", "3g", 0.6141, 0, 0.5], ["Te", "1b", 0, 0, 0.5]], "relaxed_in": "r²SCAN", "starting_structure": "a guess, made by putting other elements into another crystal's structure, and relaxing or resizing it with learned potentials"}, "values": {"resistivity_300K_microohm_cm": 100, "resistivity_by_axis_300K_microohm_cm": {"a": 280, "c": 44}, "resistivity_rise_300K_percent_per_K": 0.36, "resistivity_77K_microohm_cm": 17, "resistivity_of_8nm_wire_along_best_of_three_axes_300K_microohm_cm": 50, "current_weighted_mean_free_path_300K_nm": 2.2, "drude_lifetime_300K_fs": 8.6, "electronic_thermal_conductivity_by_wiedemann_franz_300K_W_per_m_K": 7.3, "plasma_energy_eV": 2.4, "plasma_energy_by_axis_eV": {"a": 1.2, "c": 3.8}, "root_mean_square_fermi_speed_1e6_m_per_s": 0.23, "states_of_both_spins_at_fermi_level_per_eV_per_atom": 1.03, "electron_phonon_coupling_lambda": 0.38, "transport_electron_phonon_coupling": 0.53, "phonon_energy_below_which_half_of_the_transport_coupling_lies_meV": 15, "phonon_energy_below_which_half_of_the_resistivity_at_77K_lies_meV": 13}, "ground_state": {"method": "r²SCAN", "program": "dft", "energy_above_hull_meV_per_atom": 12, "magnetic_order": "none"}, "notes_on_the_results": {"notes": ["In μΩ cm, the resistivity is 1207 times the transport coupling, λ_tr, over the square of the plasma energy in eV, times 0.96 for how fully 300 K excites the phonons, and times 0.93 for the rest: the current favours the states that scatter least, and the bands change within kT of the Fermi level. The rise with temperature and the value at 77 K are by Ziman's formula, which at 77 K lay 10 to 80% above the full Boltzmann equation in our tests.", "The mean free path is so short that a real crystal's resistivity would begin to saturate, below the value given. The wire is a square one along c, the best of three directions at right angles, whose walls scatter every electron diffusely. Wires in other directions may differ: in our two tests on cubic metals, they gave up to 7% more in NiAl, and about twice as much in ReO₃.", "The mean free path isn't scaled to the converged plasma energy, and its convergence with the mesh for the Fermi surface wasn't checked. With an eighth of the points on the mesh for the Fermi surface, the resistivity comes out 2% lower, and changes by up to 2% along single directions, and the wire's differs by 2%. The density of states on the mesh for the Fermi surface is 4% above the converged one, so λ is probably about as much too high. The figure that is given for the states at the Fermi level is the converged one, and not the mesh's. The phonons' own mesh wasn't refined."]}, "run_times": {"this_property": ["r²SCAN single point, 2 runs (9 atoms): 10 s (63 k-points) and 26 s (504 k-points) on 4 vCPUs (AMD EPYC).", "r²SCAN relaxation (9 atoms, 275 k-points, 2 steps): 9 s on 16 vCPUs (AMD EPYC).", "r²SCAN DFPT electron–phonon coupling with its ground state, Boltzmann resistivity and Eliashberg equations (9 atoms, 128 k-points, 16-point q-mesh, 3,456-point fine k- and q-mesh): 8.6 min on 60 vCPUs (Intel Xeon).", "Together these used 8.7 vCPU-hours."]}}